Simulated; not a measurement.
{"formula": "CaVSiO5", "space_group": "C2/c", "property": "band gap", "method": {"name": "HSE06, without phonons or spin–orbit coupling", "program": "dft", "known_error": "In our tests on seven magnetic oxides of Ti or V, HSE06's gap was 0.9 to 2.2 eV wider than the measured one."}, "notes": ["Whether the gap is direct is judged in the zone of the magnetic cell, which is twice as large as the crystal's primitive cell and folds its bands.", "HSE06 can hold up moments and open a false gap in a compound that is really a metal, as many with one d electron or a mixed valence are.", "The remaining notes are on the crystal's structure and ground state.", "r²SCAN+U can choose the wrong magnetic order, or give one to a crystal that really has none.", "A U can give moments to a compound with one d electron that really has none, as it does the metal SrVO₃, and VO₂, whose ions really pair."], "caution": "The crystal's structure or ground state is in some doubt; see the notes after the results.", "values": {"band_gap_eV": 2.41, "gap_type": "indirect, but nearly direct", "least_direct_gap_eV": 2.42, "sizes_of_the_largest_moments_within_atomic_spheres_μB": {"V": 0.78}}, "structure": {"cell": {"a": 6.534, "b": 8.67, "c": 6.91, "beta": 113.41}, "sites": [["Ca", "4e", 0, 0.3318, 0.25], ["V", "4a", 0, 0, 0], ["Si", "4e", 0, 0.6822, 0.25], ["O", "4e", 0, 0.0637, 0.25], ["O", "8f", 0.1037, 0.2111, 0.6155], ["O", "8f", 0.1854, 0.4346, 0.911]], "relaxed_in": "r²SCAN+U (U = 1 eV on V)", "starting_structure": "a calculated one from the Materials Project"}, "ground_state": {"method": "r²SCAN+U", "program": "dft", "energy_above_hull_meV_per_atom": 0, "band_gap_eV": 0.89, "magnetic_order": "antiferromagnetic", "kind_of_order_is_decided_in_this_method": false}, "notes_on_the_results": {"notes": ["The remaining notes are on the crystal's structure and ground state.", "The magnetic order is undecided, since the lowest states are too close to rank with confidence.", "The gap depends on the order: in r²SCAN+U and on the same k-points, another state, with a net moment of 1.0 μB per formula unit, has a gap that is 0.28 eV narrower."]}, "run_times": {"this_property": ["HSE06 single point with band energies (32 atoms, 24 k-points, bands at 4 k-points, spin-polarised): 57 s on 16 vCPUs (AMD EPYC)."]}}